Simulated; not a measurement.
{"formula": "Nb5Si3", "space_group": "I4/mcm", "property": "relaxed structure and ground state", "method": {"name": "MS2", "program": "VASP 6.6.1", "in_general": "The crystal is relaxed with density functional theory in VASP, a plane-wave PAW code, using MS2, a meta-GGA functional, with spin. DFT starts from a learned potential's guess (PET-MAD or PET-OMat) where that lies near the starting structure, and from the starting structure too where the guess goes far. A few collinear magnetic orders are tried wherever a moment survives, and the relaxation keeps the starting symmetry unless such an order lowers it. All this is at 0 K, for perfectly ordered crystals, without zero-point energy, spin–orbit coupling, a Hubbard U or long-range dispersion forces. VASP gives the energies, forces and stresses, and our own optimiser moves the atoms and the cell, with the stress corrected for the finite cutoff. In our tests, runs on one structure settled in states up to 0.17 eV per atom apart, and volumes were up to 8% too small."}, "values": {"volume_Å3_per_atom": 15.97, "density_g_per_cm3": 7.13, "formation_energy_eV_per_atom": -0.644, "band_gap_eV": 0.0, "magnetic_order": "none"}, "structure": {"cell": {"a": 6.565, "c": 11.857}, "sites": [["Nb", "4c", 0, 0, 0], ["Nb", "16l", 0.1662, 0.6662, 0.1492], ["Si", "4a", 0, 0, 0.25], ["Si", "8h", 0.371, 0.871, 0]], "relaxed_in": "MS2", "starting_structure": "a measured one from the Crystallography Open Database", "before_relaxation": {"space_group": "I4/mcm", "cell": {"a": 6.57, "c": 11.884}, "sites": [["Nb", "4c", 0, 0, 0], ["Nb", "16l", 0.166, 0.666, 0.15], ["Si", "4a", 0, 0, 0.25], ["Si", "8h", 0.375, 0.875, 0]]}}, "measured": ["Measured at an unlisted temperature: a = 6.570 Å and c = 11.884 Å (Monatshefte für Chemie 86, 859, 1955; COD 1528784). The relaxed volume is 0.4% smaller. In the measured cell, the relaxed fractional coordinates put every atom within 0.04 Å of its measured place. One Si atom's nearest Si in the measured crystal lies at 2.32 Å, and in the relaxed one those two lie 2.40 Å apart. Either the calculation or the measurement may be at fault, since published coordinates are often much less sure than the cell."], "notes_on_the_results": {"notes": ["Relaxed Nb₅Si₃: space group I4/mcm, 16 atoms in the primitive cell, 15.97 Å³ per atom, 7.13 g/cm³", "Neighbours: Nb1 has 6 Si (4 at 2.58 and 2 at 2.96 Å) and 8 Nb at 3.02 Å. Nb2 has 5 Si (1 at 2.60, 2 at 2.64 and 2 at 2.72 Å) and 11 Nb at 2.85 to 3.54 Å. Si1 has 10 Nb (8 at 2.72 and 2 at 2.96 Å). Si2 has 1 Si at 2.40 Å and 8 Nb (2 at 2.58, 2 at 2.60 and 4 at 2.64 Å).", "Formation energy: −0.644 eV per atom, from bcc Nb (space group Im-3m) and Si (space group Fd-3m).", "Magnetism: no moments. No lower state came from starting with parallel spins.", "Band gap (MS2): none, so it is a metal. The density of states at the Fermi level, averaged over about 0.1 eV, is 0.37 per eV per atom."]}, "run_times": {"this_calculation": ["VASP, MS2 single point, 3 runs (16 atoms, light settings): from 3.6 min (16 k-points, spin-polarised) to 11 min (5×5×5 k-mesh, spin-polarised) on 4 vCPUs (AMD EPYC), summing to 18 min.", "VASP, MS2 single point (16 atoms, 200 k-points): 3.0 min on 16 vCPUs (AMD EPYC).", "The learned potential PET-OMat, finite-difference Hessian to precondition DFT's relaxation, 2 runs (16 atoms): 10 to 13 s each on 4 vCPUs.", "VASP, MS2 relaxation, 2 runs (16 atoms, 3 steps): 3.9 min (75 k-points) and 8.7 min (200 k-points) on 16 vCPUs (AMD EPYC).", "VASP, MS2 single point with band energies (16 atoms, 200 k-points, bands at 61 k-points): 9.6 min on 16 vCPUs (AMD EPYC).", "Together these used 8.0 vCPU-hours."]}}